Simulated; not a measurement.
{"formula": "Fe2Pd6Sb", "space_group": "Fmmm", "property": "electric field gradients and quadrupole couplings", "method": {"name": "r²SCAN", "program": "our DFT code", "known_error": "In our tests on 74 crystals, none a known magnet or with a U, 83 quadrupole couplings lay typically 10% from the measured ones, but small ones can be far off, and in four salts with nearly degenerate d orbitals Fe's Mössbauer splittings were mostly 1.6 to 3 times too large."}, "notes": ["The gradients are for atoms at rest. Vzz is the tensor's principal value of largest size. A coupling is the size of eQVzz/h, for the isotope's tabulated quadrupole moment Q (Stone, IAEA, INDC(NDS)-0833, 2021). A site's number counts its element's sites in the structure's order.", "Spin–orbit coupling is left out, which can move the gradients at and beside Sb. In our tests it moved some heavy elements' by next to nothing, and Bi's in Bi₂Se₃ by over half.", "The gradients are those of the magnetic state, whose order, uneven filling of the orbitals or slight distortion can give a site a gradient or an asymmetry that the structure's symmetry forbids. Where it makes a site's atoms differ, the largest is given. An NQR line leaves out the hyperfine field of that order, which would split it.", "The remaining notes are on the crystal's structure and ground state.", "r²SCAN puts the magnetic metals Cr, Fe and Co too low in energy beside many of their compounds, so one that has been made can seem unstable, most of all where that element is among its competing phases.", "r²SCAN can give a metal moments that are too large, or that the real one lacks, and can choose the wrong order."], "caution": "Some of these results are doubtful; see the notes after them.", "structure": {"cell": {"a": 4.493, "b": 8.994, "c": 13.531}, "sites": [["Fe", "8i", 0, 0, 0.331], ["Pd", "8h", 0, 0.3422, 0], ["Pd", "16m", 0, 0.1554, 0.1717], ["Sb", "4a", 0, 0, 0]], "relaxed_in": "r²SCAN", "starting_structure": "a calculated one from the Alexandria database"}, "values": {"sites": {"Fe": {"Vzz_1e21_V_per_m2": 1.61, "asymmetry": 0.8}, "Pd1": {"Vzz_1e21_V_per_m2": -1.5, "asymmetry": 0.18, "isotope": "105Pd", "quadrupole_coupling_size_MHz": 23.9, "highest_NQR_line_MHz": 7.13}, "Pd2": {"Vzz_1e21_V_per_m2": -2.49, "asymmetry": 0.46, "isotope": "105Pd", "quadrupole_coupling_size_MHz": 39.8, "highest_NQR_line_MHz": 11.5}, "Sb": {"Vzz_1e21_V_per_m2": -2.99, "asymmetry": 0.52, "Vzz_axis": "along a", "isotope": "121Sb", "quadrupole_coupling_size_MHz": 39.2, "highest_NQR_line_MHz": 11.2}}}, "ground_state": {"method": "r²SCAN", "program": "our DFT code", "energy_above_hull_meV_per_atom": 47, "magnetic_order": "antiferromagnetic"}, "notes_on_the_results": {"notes": ["By Löwdin's projections, Sb's p orbital along the axis of Vzz holds 1.17 electrons, and the two across it 1.15 each on average. These counts move charge from anions to cations, so they compare only between sites with like neighbours, and to about 0.03 electron. In our tests an imbalance of under 0.2 electron followed the gradient poorly.", "The gradient at Pd1 and Pd2 is what is left of large parts that cancel. In our repeats of gradients over 0.3 × 10²¹ V/m² that passed our other checks, our DFT code's and VASP's sizes differed by over a quarter at 3 of 36 sites of Pd and 12 of 55 of Pt.", "At Fe, Pd1 and Pd2, a coarser mesh of k-points may change the gradient by up to a quarter, or by 0.04 × 10²¹ V/m² where it is small.", "The remaining notes are on the crystal's structure and ground state.", "The crystal's relaxation moved far from the starting structure."]}, "run_times": {"this_property": ["Our DFT code, r²SCAN single point with electric field gradients, 2 runs (18 atoms, spin-polarised): 36 s (324 k-points) and 1.7 min (784 k-points) on 16 vCPUs.", "Our DFT code, r²SCAN single point (18 atoms, 324 k-points, spin-polarised): 41 s on 16 vCPUs (AMD EPYC).", "Together these used 47 vCPU-minutes."]}}